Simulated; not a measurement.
{"title": "Infrared bands before and after a step. GeH₄(g) → GeH₃* + H*, at the two atoms of one dimer (bare Si and bare Si) on Si₀.₅Ge₀.₅(001)-2×1", "sort": "dissociative adsorption", "process": "epitaxy on Si₀.₅Ge₀.₅ from the vapour, or its doping, pretreatment or contamination", "equation": "GeH₄(g) → GeH₃* + H*", "surface": "Si₀.₅Ge₀.₅(001)-2×1: rows of dimers, eight to a cell. It is clean. The site is the two atoms of one dimer (Si and Si), which are bare. In the equation, * marks a group on the surface.", "molecules": ["germane"], "series": [{"series": "dissociative adsorption, as the crystal changes (reaction: GeH₄(g) → GeH₃* + H*; face: (001)-2×1; cover of the other sites: none; site: the two atoms of one dimer)", "what_changes": "the crystal", "here": "Si₀.₅Ge₀.₅, at the two atoms of one dimer (bare Si and bare Si)"}, {"series": "dissociative adsorption, as the strain changes (reaction: GeH₄(g) → GeH₃* + H*; crystal: Si₀.₅Ge₀.₅; face: (001)-2×1; cover of the other sites: none; at the two atoms of one dimer (bare Si and bare Si))", "what_changes": "the strain", "here": "none"}, {"series": "dissociative adsorption, as the reaction changes (crystal: Si₀.₅Ge₀.₅; face: (001)-2×1; cover of the other sites: none; at the two atoms of one dimer (bare Si and bare Si))", "what_changes": "the reaction", "here": "GeH₄(g) → GeH₃* + H*"}], "method": {"structures": "The slab has 7 atomic layers, and was built at the weighted mean of the r²SCAN+rVV10 lattice constants of Si and Ge. Its atoms are in one fixed random arrangement, apart from the site's, and other arrangements would give other values. Its lowest two layers are held, as is the underside's ending of H. The top's reconstruction and cover were chosen, and weren't tested against others. A learned potential (or in a few steps a rule) proposed the step's product, and r²SCAN+rVV10 in our DFT code relaxed it and the surface before the step. Lower forms may exist. The periodic cell is 15.69 by 15.69 Å at 90°, with about 10 Å of vacuum along z. For this record each method relaxed all but the 64 held atoms again, in that same cell, by our quasi-Newton optimiser on VASP's forces, to 0.015 eV/Å unless a doubt says otherwise.", "dft": "Plane-wave PAW DFT in VASP 6.6.1, with a cutoff of 520 eV, the single k-point (0.25, 0.25), Gaussian smearing of 0.02 eV, a dipole correction, and no spin unless a note says so. The slab's Ge has no semicore shells, but for some or all of the atoms that move. A value is r²SCAN+rVV10's unless it names another method.", "vibrations": "Each method's force constants are from central differences of its forces, at ±0.03 Å, or ±0.015 Å for an H on C, N, O, F or another H. Only the atoms whose positions are listed move: the added and the reacting groups, some other groups whose bond to H the step stretches, shortens or turns, and some of the atoms that hold them. The others are held in place, and atoms that a translation of the slab relates share their constants.", "bands": "A band gathers nearby modes with one assignment, and gives their summed intensity and their mean wavenumber, weighted by the intensities of r²SCAN+rVV10's modes. Another method's modes, and those with every moving H replaced by D, are matched by overlap, and left out where that is poor. Modes under 300 cm⁻¹ aren't given, nor the slab's own, nor most that are dark because like groups move out of phase. A band's coupling is the kinetic energy that the held neighbours would have as free masses, as a share of its own. It's stated from 4%, where the band is less sure, and the band is left out from 8%, or from 30% for a ligand's own motion. Some that are given still lie among the slab's own phonons, and would mix with them.", "assignments": "Our code makes the assignments, by each bond's share of the potential energy and the bends' kinetic energies. Shares are rough for bends, and for bonds in a ring or a bridge, so a name with a share under half is unsure too. “On” lists a group's bonded neighbours, and a dash says nothing of a bond's order. Symmetric and antisymmetric compare a bridge's bonds to like atoms, and otherwise the like bonds of the atom that is named first. A force constant is the Cartesian one between the bond's two atoms, along the bond, and not a valence one.", "intensities": "An intensity is the usual double-harmonic one, per mole of cells, for only the named directions of the field. The normal one is from the slope of the whole cell's dipole, so it includes the slab's screening, and is that for a field in the vacuum. That slope is found from the forces in fields of ±0.1 V/Å. The in-plane one sums both directions, from PBEsol's Born charges by perturbation theory, with no dipole correction. These are rough on so few k-points, and what their sum misses zero by is taken off the slab's own heavy atoms. ", "anharmonicity": "“With anharmonicity” is an estimate for stretches of H, which takes each bond as a Morse oscillator whose exponent is from DFT's forces at ±0.06 Å, with one exponent for all of a carbon's H. It's rough for hydrogen-bonded groups."}, "known_errors": ["Against 31 measured bands of groups on semiconductors, r²SCAN+rVV10's wavenumbers (with anharmonicity for stretches of H, and otherwise harmonic) are a median 0.6% off, or 12 cm⁻¹, with 12 too high. 30 are within 6%, and the worst is 7% off. Of 23 differences of 20 cm⁻¹ or more between like bands, 23 have the right sign, and their median error is 30%. That passed our marks, which were a median of 2.5%, nine in ten within 6%, four signs in five, and differences to 50%.", "Intensities weren't checked on surfaces. In 21 measured bands of 8 small gases, r²SCAN+rVV10's are a median 18% off, and lie between 0.7 and 1.6 times the measured ones, which are themselves unsure by 10 to 20%.", "On 10 structures, letting one more shell of atoms move moved the bands above 1200 cm⁻¹ by a median of under 0.1% (at most 0.9%), and moved or split the lower ones by a median 0.7% (at most 7.4%). The former's intensities of over 10 km/mol changed by a median of under 1% (at most 87%).", "On 10 structures, a cutoff of 800 eV with finer grids (or on a metal a finer k-mesh and semicore shells) moved the bands above 1200 cm⁻¹ by a median 0.4% (at most 0.9%), and moved or split the lower ones by a median 0.2% (at most 2.1%). The former's intensities of over 10 km/mol changed by a median 3% (at most 25%).", "Wavenumbers are unscaled, and are for this one structure at rest, with its periodic images moving in phase. Overtones, Fermi resonances, line widths, temperature, other conformers and sites, and coupling to groups that are held are all left out."], "after_the_step": {"moving_atoms": "GeSi₂H₄", "modes_given": "12 of 21", "bands": [{"assignment": "Si–H stretch of SiH on two Ge and Si", "at": "Si12", "modes": 1, "harmonic_per_cm": {"r²SCAN+rVV10": 2156, "rev-vdW-DF2": 2070, "PBEsol": 2087}, "with_anharmonicity_per_cm": 2075, "harmonic_with_D_per_cm": 1551, "normal_intensity_km_per_mol": {"r²SCAN+rVV10": 15, "rev-vdW-DF2": 15, "PBEsol": 15}, "in_plane_intensity_km_per_mol": {"PBEsol": 53}, "bond_Å": {"r²SCAN+rVV10": 1.493, "rev-vdW-DF2": 1.507, "PBEsol": 1.508}, "force_constant_eV_per_Å2": 16.1}, {"assignment": "antisymmetric Ge–H stretch of GeH₃ on Si", "at": "Ge145", "modes": 1, "harmonic_per_cm": {"r²SCAN+rVV10": 2143, "rev-vdW-DF2": 2064, "PBEsol": 2088}, "with_anharmonicity_per_cm": 2066, "harmonic_with_D_per_cm": 1528, "normal_intensity_km_per_mol": {"r²SCAN+rVV10": 0.6, "rev-vdW-DF2": 1.4, "PBEsol": 2.2}, "in_plane_intensity_km_per_mol": {"PBEsol": 170}, "bond_Å": {"r²SCAN+rVV10": 1.529, "rev-vdW-DF2": 1.542, "PBEsol": 1.536}, "force_constant_eV_per_Å2": 15.7}, {"assignment": "Ge–H stretch of GeH₃ on Si", "at": "Ge145", "modes": 1, "harmonic_per_cm": {"r²SCAN+rVV10": 2133, "rev-vdW-DF2": 2052, "PBEsol": 2082}, "with_anharmonicity_per_cm": 2055, "harmonic_with_D_per_cm": 1520, "normal_intensity_km_per_mol": {"r²SCAN+rVV10": 27, "rev-vdW-DF2": 24, "PBEsol": 5.2}, "in_plane_intensity_km_per_mol": {"PBEsol": 82}, "bond_Å": {"r²SCAN+rVV10": 1.53, "rev-vdW-DF2": 1.543, "PBEsol": 1.537}, "force_constant_eV_per_Å2": 15.6}, {"assignment": "symmetric Ge–H stretch of GeH₃ on Si", "at": "Ge145", "modes": 1, "harmonic_per_cm": {"r²SCAN+rVV10": 2111, "rev-vdW-DF2": 2028, "PBEsol": 2060}, "with_anharmonicity_per_cm": 2033, "harmonic_with_D_per_cm": 1497, "normal_intensity_km_per_mol": {"r²SCAN+rVV10": 14, "rev-vdW-DF2": 17, "PBEsol": 25}, "in_plane_intensity_km_per_mol": {"PBEsol": 76}, "bond_Å": {"r²SCAN+rVV10": 1.532, "rev-vdW-DF2": 1.545, "PBEsol": 1.537}, "force_constant_eV_per_Å2": 15.5}, {"assignment": "antisymmetric deformation of GeH₃ on Si", "at": "Ge145", "modes": 2, "harmonic_per_cm": {"r²SCAN+rVV10": 877, "rev-vdW-DF2": 845, "PBEsol": 842}, "range_per_cm": [874, 879], "harmonic_with_D_per_cm": 624, "normal_intensity_km_per_mol": {"r²SCAN+rVV10": 2.1, "rev-vdW-DF2": 2.0, "PBEsol": 1.1}, "in_plane_intensity_km_per_mol": {"PBEsol": 100}}, {"assignment": "umbrella of GeH₃ on Si", "at": "Ge145", "modes": 1, "harmonic_per_cm": {"r²SCAN+rVV10": 773, "rev-vdW-DF2": 747, "PBEsol": 737}, "harmonic_with_D_per_cm": 555, "normal_intensity_km_per_mol": {"r²SCAN+rVV10": 90, "rev-vdW-DF2": 86, "PBEsol": 85}, "in_plane_intensity_km_per_mol": {"PBEsol": 130}}, {"assignment": "bend of SiH on two Ge and Si", "at": "Si12", "modes": 2, "harmonic_per_cm": {"r²SCAN+rVV10": 612, "rev-vdW-DF2": 579, "PBEsol": 573}, "range_per_cm": [610, 617], "harmonic_with_D_per_cm": 459, "normal_intensity_km_per_mol": {"r²SCAN+rVV10": 0.5, "rev-vdW-DF2": 0.4, "PBEsol": 0.3}, "in_plane_intensity_km_per_mol": {"PBEsol": 710}}, {"assignment": "rock of GeH₃ on Si", "at": "Ge145", "share_percent": 69, "mixed_with": "motion of the slab's own bonds (29%)", "modes": 2, "harmonic_per_cm": {"r²SCAN+rVV10": 467, "rev-vdW-DF2": 447, "PBEsol": 447}, "range_per_cm": [466, 477], "harmonic_with_D_per_cm": 381, "normal_intensity_km_per_mol": {"r²SCAN+rVV10": 1.2, "rev-vdW-DF2": 1.2, "PBEsol": 0.7}, "in_plane_intensity_km_per_mol": {"PBEsol": 45}}, {"assignment": "Si–Ge stretch of GeH₃ on Si", "at": "Ge145", "share_percent": 51, "mixed_with": "motion of the slab's own bonds (47%)", "modes": 1, "harmonic_per_cm": {"r²SCAN+rVV10": 418, "rev-vdW-DF2": 403, "PBEsol": 406}, "normal_intensity_km_per_mol": {"r²SCAN+rVV10": 0.1, "rev-vdW-DF2": 0.1, "PBEsol": 0.1}, "in_plane_intensity_km_per_mol": {"PBEsol": 0.4}, "bond_Å": {"r²SCAN+rVV10": 2.372, "rev-vdW-DF2": 2.387, "PBEsol": 2.375}, "force_constant_eV_per_Å2": 8.6}], "agreement": "rev-vdW-DF2's wavenumbers lie a mean 4.0% below r²SCAN+rVV10's, and it agrees on the order of 9 of 9 pairs of bands 20 to 200 cm⁻¹ apart. PBEsol's wavenumbers lie a mean 3.6% below r²SCAN+rVV10's, and it agrees on the order of 9 of 9 pairs of bands 20 to 200 cm⁻¹ apart.", "positions_Å": "Si11 8.69 7.95 13.94; Si12 11.08 7.90 13.92; Ge145 7.67 8.05 16.08; H146 11.57 7.97 15.33; H147 6.15 8.15 15.89; H148 7.98 6.80 16.89; H149 8.14 9.29 16.84"}, "difference_spectrum": {"about": "r²SCAN+rVV10's harmonic spectrum of the moving groups alone, after the step less before, for a field along the normal, with Gaussian lines 20 cm⁻¹ wide at half height. These are its largest peaks above 950 cm⁻¹ that come from the bands given, each as the km/mol of one line of the same height. A band that only shifts makes a loss beside a gain, though one of the two can be too low or too weak to be listed. Gases aren't included. Nor are any groups that were held, whose intensities can change by as much or more, as an adsorbate screens or turns them.", "peaks": [{"per_cm": 2153, "gain": 16, "mostly": "Si–H stretch of SiH on two Ge and Si"}, {"per_cm": 2133, "gain": 29, "mostly": "Ge–H stretch of GeH₃ on Si"}]}, "notes": ["No bands were calculated before the step, where the reacting site has only bare atoms."], "run_times": ["r²SCAN+rVV10 relaxation in VASP, after a rough warm-up in PBEsol (149 atoms): 1,244 s on 32 vCPUs (AMD EPYC).", "r²SCAN+rVV10 force constants and dipole derivatives by finite differences in VASP, after a rough warm-up in PBEsol, 2 runs (149 atoms): 9,591 to 11,490 s each on 32 vCPUs (AMD EPYC).", "r²SCAN+rVV10 forces in two fields along the normal in VASP, after a rough warm-up in PBEsol (149 atoms): 1,278 s on 32 vCPUs (AMD EPYC).", "rev-vdW-DF2 relaxation in VASP, after a rough warm-up in PBEsol (149 atoms): 2,441 s on 16 vCPUs (AMD EPYC).", "rev-vdW-DF2 force constants and dipole derivatives by finite differences in VASP, after a rough warm-up in PBEsol (149 atoms): 17,007 s on 16 vCPUs (AMD EPYC).", "rev-vdW-DF2 forces in two fields along the normal in VASP, after a rough warm-up in PBEsol (149 atoms): 1,106 s on 16 vCPUs (AMD EPYC).", "PBEsol relaxation in VASP, after a rough warm-up in PBEsol (149 atoms): 1,468 s on 16 vCPUs (AMD EPYC).", "PBEsol force constants and dipole derivatives by finite differences in VASP, after a rough warm-up in PBEsol (149 atoms): 7,526 s on 16 vCPUs (Intel Xeon).", "PBEsol Born charges by perturbation theory in VASP, after a rough warm-up in PBEsol (149 atoms): 3,815 s on 16 vCPUs (Intel Xeon).", "PBEsol forces in two fields along the normal in VASP, after a rough warm-up in PBEsol (149 atoms): 814 s on 16 vCPUs (AMD EPYC)."]}